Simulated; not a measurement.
{"formula": "TlFe2S3", "space_group": "P2_1/m", "property": "magnetic ground state among collinear orders", "method": {"name": "r²SCAN", "program": "dft", "known_error": "On insulators without a U in our tests, it told rightly whether a magnet has a net moment or is an antiferromagnet in 124 of 135, missed measured ordered moments by 0.4 μB on average, and gave an order to 9 of 22 that really have none. Its competing phases and elements may have used one too. Put on one zero, their energies agreed within 0.13 meV per atom in nine of ten, but about one magnetic run in fifty ended in another state."}, "notes": ["The moments are spins alone, and a site's is that within a sphere whose radius is about 0.4 of its atom's shortest bond.", "The values with spin–orbit coupling rest on a further run, with no atom moved and the spins started along c. All the others leave it out."], "caution": "Some of these results are doubtful; see the notes after them.", "values": {"magnetic_order": "antiferromagnetic", "kind_of_order_is_decided_in_this_method": true, "net_moment_μB_per_formula_unit": 0.0, "site_moments_μB": {"Fe": [3.07, -3.07]}, "with_spin_orbit": {"sizes_of_spin_moments_μB": {"Fe": 3.06}}, "without_it_on_the_same_k_points": {"sizes_of_spin_moments_μB": {"Fe": 3.07}}, "list_of_orders": [{"order": "the ground state's order (spins opposed in none of the Fe–Fe pairs at 2.66 Å, all at 2.73 Å and half at 5.82 Å)", "energy_meV_per_magnetic_atom": -582}, {"order": "spins opposed in none of the Fe–Fe pairs at 2.66 Å, all at 2.73 Å and all at 5.82 Å", "energy_meV_per_magnetic_atom": -581}, {"order": "spins opposed in none of the Fe–Fe pairs at 2.66 Å, all at 2.73 Å and none at 5.82 Å", "energy_meV_per_magnetic_atom": -581}, {"order": "spins opposed in all of the Fe–Fe pairs at 2.66 Å, all at 2.73 Å and all at 5.82 Å", "energy_meV_per_magnetic_atom": -381}, {"order": "parallel spins", "energy_meV_per_magnetic_atom": 0}]}, "structure": {"cell": {"a": 7.185, "b": 5.47, "c": 7.228, "beta": 102.86}, "sites": [["Tl", "2e", 0.1711, 0.25, 0.3473], ["Fe", "4f", 0.364, 0.5001, 0.8424], ["S", "2e", 0.1162, 0.25, 0.7911], ["S", "2e", 0.6298, 0.25, 0.8993], ["S", "2e", 0.6311, 0.25, 0.3967]], "relaxed_in": "r²SCAN", "starting_structure": "a measured one from the Crystallography Open Database"}, "ground_state": {"method": "r²SCAN", "program": "dft", "energy_above_hull_meV_per_atom": 0}, "notes_on_the_results": {"notes": ["By their coarse meshes of k-points, the list's energies can be several meV off.", "The crystal's relaxation began in space group Cmcm with 12 atoms in the primitive cell, and didn't keep that symmetry.", "Spins are parallel out to 2.65 Å, and opposed in all of the Fe–Fe pairs at 2.73 Å and in all at 3.81 Å.", "This is the lowest state found from 33 collinear starts. The list's distances and energies, per Fe, are from rougher runs with fewer k-points, on one structure from earlier in the search, far from the final one. With the two compared states relaxed and with the full k-points, this state lies 527 meV per Fe below parallel spins. The list leaves out further states, from −158 up. In the list, the states at −381 and 0 are metals.", "Without a U, the gap in r²SCAN of a compound with moments on an open d shell can be several times too narrow."]}}